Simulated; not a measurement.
{"formula": "NbS4", "space_group": "C2/c", "property": "vacancy", "of": {"defect": "Nb vacancy", "charge": 0}, "method": {"name": "r²SCAN+rVV10 supercell, relaxed in a fixed cell", "program": "dft", "known_error": "In 25 pure metals the vacancy's energy was 0.3 eV from the measured one on average and up to 1.1 eV off, and five vacancies other than O's in compounds with a gap were 0.2 to 1.1 eV too low; no alloy or metallic compound was checked, and of magnetic compounds only two oxides, whose O vacancies were 0.3 and 0.9 eV too high."}, "notes": ["It is in a supercell of 60 atoms that repeats every 10.5 Å.", "In the compound the chemical potential of Nb is at most its element's, and wherever it is lower, the vacancy costs less by as much.", "Only the neutral defect was calculated, though in a crystal with a gap a charged one may cost less."], "caution": "The crystal's structure or ground state is in some doubt; see the notes after the results.", "structure": {"cell": {"a": 13.261, "b": 10.491, "c": 7.012, "beta": 112.78}, "sites": [["Nb", "8f", 0.133, 0.2516, 0.3828], ["S", "8f", 0.0114, 0.1539, 0.019], ["S", "8f", 0.03, 0.3488, 0.0361], ["S", "8f", 0.2265, 0.3099, 0.7564], ["S", "8f", 0.2474, 0.4407, 0.5558]], "relaxed_in": "r²SCAN+rVV10", "starting_structure": "a guess, made by putting other elements into another crystal's structure, and relaxing or resizing it with learned potentials"}, "values": {"formation_energy_with_its_atom_put_in_its_element_eV": 5.22, "the_same_with_no_atom_moved_eV": 5.97, "element_as": "bcc Nb (space group Im-3m)", "change_of_net_moment_muB": 1.0}, "ground_state": {"method": "r²SCAN+rVV10", "program": "dft", "energy_above_hull_meV_per_atom": 16, "magnetic_order": "none"}, "notes_on_the_results": {"notes": ["Relaxing moves the nearest atoms: 8 S by between 0.46 Å inwards and 0.21 Å outwards; 1 Nb by 0.07 Å outwards. The distances that shorten by 0.4 Å or more, to under 3.6 Å, are 2 S–S from 3.38 to 2.79 Å and 2 S–S from 3.94 to 3.40 Å.", "The crystal's gap in r²SCAN+rVV10 is 1.09 eV, and the vacancy leaves 3.0 empty states in it, about 0.5 eV above the valence band. Further empty levels lie down to about 0.3 eV under the conduction band.", "A learned potential (PET-OMat) gave DFT its first guess. It also pushed the atoms around this vacancy to look for other minima, and the lowest that it reached in that way led DFT to a higher form. From the undistorted crystal, DFT reached the same energy. Six further starting structures for DFT had a new bond or two between the vacancy's anions. Those gave no clearly lower form. Also relaxed: the same site from a pushed guess, 0.15 eV higher (its largest move is S's 0.68 Å and its shortest new contact is S–S at 2.69 Å).", "The remaining notes are on the crystal's structure and ground state.", "Learned potentials relaxed some other structures of this formula and put them higher, and DFT didn't calculate them, so one may still be lower.", "At its size, the gap in r²SCAN+rVV10 is typically 20 to 40% too narrow, by our tests, and can be under half the real one."]}, "run_times": {"this_property": ["The learned potential PET-OMat, relaxations of a supercell with a vacancy (59 atoms, 1 defect position): 54 s on 16 vCPUs (Intel Xeon).", "r²SCAN+rVV10 relaxation in a fixed cell, 19 runs (6 k-points): from 34 s (60 atoms, 7 steps) to 80 s (59 atoms, 20 steps) on 16 vCPUs (AMD EPYC), summing to 20 min.", "r²SCAN+rVV10 single point, 23 runs: from 7 s (20 atoms, 48 k-points) to 73 s (59 atoms, 16 k-points, spin-polarised) on 16 vCPUs (AMD EPYC), summing to 14 min.", "r²SCAN+rVV10 single point (20 atoms, 18 k-points): 12 s on 4 vCPUs (AMD EPYC).", "Together these used 9.2 vCPU-hours.", "Its runs, timed or not, include those on the perfect crystal, but not any shared ones behind its element's energy."]}}